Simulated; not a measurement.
{"material": "Ta₂AlC on Ge(111)", "family": "metallic compounds on silicon and germanium", "design": {"semiconductor": "Ge", "face": "(111)", "contact": "Ta2AlC"}, "name": "Ta₂AlC on Ge(111)", "semiconductor": "Ge", "semiconductor_face": "(111)", "contact": "Ta2AlC", "contact_structure": "MAX phase", "contact_space_group": "P6_3/mmc", "spin": "none, so any magnetic order is left out", "terminating_element": null, "segregated_element": null, "method": "Periodic cells of alternating semiconductor and contact, each with two interfaces and its own orientation of the contact, which takes the strain. The learned potential PET-MAD chose each cell's endings and arrangement. Our DFT code then relaxed all but the semiconductor's middle in r²SCAN (PAW, 480 eV). A barrier joins r²SCAN's Fermi level to the bulk's HSE06 band edges through the electrostatic potential in that middle, with spin–orbit coupling in the valence edge. It and the interface energy are means of the cell's two interfaces. The interface energy is against the bulk semiconductor and the strained contact, whose strain energy is the learned potential's, at the chemical potentials given, which are in the middle of any range that is left free, and against the pure element for any added atoms. That with no reservoir has each cell at the potentials that favour it least, of those that the two crystals allow. A relaxation has settled once its forces are under 0.12 eV/Å and the next step promises under 0.03 eV, or once they are under 0.35 eV/Å and two steps have gained under 0.03 eV.", "check_against_measurements": {"summary": "This method failed its comparison with measurements on such contacts. Against published barriers of 12 compound contacts on Si and Ge, half of them sputtered nitrides and most with one reading, it was 0.30 eV off (root mean square). The difference between two contacts was 0.36 eV off, which is worse than the 0.26 eV of predicting none, and had the right sign in only 7 of 18 pairs that differ by 0.2 eV or more. Three of the nitrides, including the worst miss, had an amorphous layer at the interface, which the calculation lacks, but it fails without them too. SiGe and interface energies are unchecked. So these values are this method's, and aren't known to be a real contact's.", "properties": {}}, "known_limit": "In the comparison with measurements, six of the seven contacts on Ge whose electron barriers were calculated under 0.35 eV measure 0.49 to 0.60 eV. So a low calculated electron barrier on Ge, or a high one for holes, is probably not a real contact's.", "notes": ["every interface is clean and at 0 K; the search lets the outer 3 to 4 Å of each crystal mix, which for a reactive metal can take up most or all of the contact, as that may be only 11 Å thick", "the search is short and can miss the lowest arrangement, and the barriers have no image lowering or band bending", "the k-mesh is shifted to leave out the zone's centre, so states at a band's very edge aren't sampled; a negative barrier means that the Fermi level lies in the band, and its size is rough", "VASP supplied the band edges' small steps from the k-mesh to the true extrema, and the spin–orbit shift"], "caution": "Some of these results are doubtful; see the notes after them.", "electron_barrier_eV": 0.43, "hole_barrier_eV": 0.22, "hse06_band_gap_eV": 0.65, "interface_energy_J_per_m2": 0.74, "interface_energy_with_no_reservoir_J_per_m2": 1.62, "values_are": "means over the cells", "cells_without_a_result": 0, "barrier_standard_error_eV": 0.1, "barrier_standard_error_is": "from the 0.14 eV by which such a contact's cells usually scatter", "chemical_potentials_against_the_elements_eV": {"Ge": 0.0, "Ta": -0.41, "Al": -0.83, "C": -0.83}, "cells": [{"contact_face": "(0001)", "contact_strains_percent": [-0.4, -0.4], "area_angstrom2": 97.6, "formula": "C36Al24Ge108Ta72", "electron_barrier_eV": 0.48, "hole_barrier_eV": 0.17, "interface_energy_J_per_m2": 0.67, "k_mesh": [4, 4, 1], "largest_force_eV_per_angstrom": 0.086, "relaxation_settled": true, "thickest_mixed_layer_angstrom": 0.0, "contact_atoms": 132, "contact_atoms_over_3.6_angstrom_from_the_semiconductors": 108, "structure_from_the_learned_potential": {"lattice_angstrom": [[-2.007, 10.427, 0.0], [-8.027, -6.951, 0.0], [-0.695, 3.473, 43.058]], "species": ["Ta", "Ta", "Ta", "Ta", "Ta", "Ta", "Ta", "Ta", "Ta", "Ta", "Ta", "Ta", "C", "C", "C", "C", "C", "C", "C", "C", "C", "C", "C", "C", "Ta", "Ta", "Ta", "Ta", "Ta", "Ta", "Ta", "Ta", "Ta", "Ta", "Ta", "Ta", "Ge", "Ge", "Ge", "Ge", "Ge", "Ge", "Ge", "Ge", "Ge", "Ge", "Ge", "Ge", "Ge", "Ge", "Ge", "Ge", "Ge", "Ge", "Ge", "Ge", "Ge", "Ge", "Ge", "Ge", "Ge", "Ge", "Ge", "Ge", "Ge", "Ge", "Ge", "Ge", "Ge", "Ge", "Ge", "Ge", "Ge", "Ge", "Ge", "Ge", "Ge", "Ge", "Ge", "Ge", "Ge", "Ge", "Ge", "Ge", "Ge", "Ge", "Ge", "Ge", "Ge", "Ge", "Ge", "Ge", "Ge", "Ge", "Ge", "Ge", "Ge", "Ge", "Ge", "Ge", "Ge", "Ge", "Ge", "Ge", "Ge", "Ge", "Ge", "Ge", "Ge", "Ge", "Ge", "Ge", "Ge", "Ge", "Ge", "Ge", "Ge", "Ge", "Ge", "Ge", "Ge", "Ge", "Ge", "Ge", "Ge", "Ge", "Ge", "Ge", "Ge", "Ge", "Ge", "Ge", "Ge", "Ge", "Ge", "Ge", "Ge", "Ge", "Ge", "Ge", "Ge", "Ge", "Ge", "Ge", "Ta", "Ta", "Ta", "Ta", "Ta", "Ta", "Ta", "Ta", "Ta", "Ta", "Ta", "Ta", "C", "C", "C", "C", "C", "C", "C", "C", "C", "C", "C", "C", "Ta", "Ta", "Ta", "Ta", "Ta", "Ta", "Ta", "Ta", "Ta", "Ta", "Ta", "Ta", "Al", "Al", "Al", "Al", "Al", "Al", "Al", "Al", "Al", "Al", "Al", "Al", "Ta", "Ta", "Ta", "Ta", "Ta", "Ta", "Ta", "Ta", "Ta", "Ta", "Ta", "Ta", "C", "C", "C", "C", "C", "C", "C", "C", "C", "C", "C", "C", "Ta", "Ta", "Ta", "Ta", "Ta", "Ta", "Ta", "Ta", "Ta", "Ta", "Ta", "Ta", "Al", "Al", "Al", "Al", "Al", "Al", "Al", "Al", "Al", "Al", "Al", "Al"], "cartesian_positions_angstrom": [[-6.007, 1.169, -15.824], [-2.978, 1.747, -15.789], [-8.012, -4.625, -15.775], [-7.019, -1.742, -15.787], [-8.02, 3.5, -15.786], [-9.058, 0.578, -15.755], [-4.992, 4.106, -15.76], [-3.968, -1.177, -15.758], [-2.018, 4.659, -15.741], [-0.988, -0.599, -15.739], [-4.977, -4.03, -15.741], [-3.999, 6.962, -15.69], [-4.661, 2.338, -14.56], [-5.662, -0.582, -14.559], [-7.69, 1.745, -14.557], [-1.661, 2.909, -14.502], [-7.677, -6.371, -14.5], [-8.705, -1.157, -14.496], [-6.666, -3.466, -14.502], [-6.664, 4.666, -14.498], [-2.644, -0.01, -14.498], [-2.675, 8.098, -14.411], [-3.672, 5.244, -14.415], [-3.639, -2.89, -14.414], [-7.324, 0.003, -13.324], [-6.349, 2.891, -13.322], [-4.338, 0.607, -13.324], [-1.32, 1.18, -13.25], [-8.331, -2.896, -13.246], [-6.348, -5.211, -13.249], [-9.324, 2.323, -13.228], [-3.339, 3.464, -13.232], [-5.344, -2.286, -13.231], [-2.302, 6.364, -13.11], [-5.356, 5.791, -13.115], [-2.322, -1.701, -13.112], [-6.01, 1.167, -11.219], [-8.692, 0.559, -11.086], [-5.188, 3.805, -11.09], [-4.142, -0.856, -11.085], [-8.013, -4.634, -11.1], [-6.909, -1.65, -11.09], [-3.109, 1.788, -11.093], [-5.253, -4.048, -11.093], [-0.875, -0.349, -11.086], [-4.001, 6.959, -11.078], [-1.865, 4.422, -11.09], [-7.995, 3.365, -11.088], [-6.015, 1.159, -7.885], [-8.152, 0.093, -8.642], [-5.865, 3.542, -8.647], [-4.022, -0.161, -8.638], [-0.109, -0.012, -8.684], [-1.949, 3.582, -8.689], [-5.949, -3.571, -8.692], [-4.008, 6.95, -8.611], [-7.955, -2.273, -7.819], [-8.013, 4.556, -7.821], [-2.069, 1.193, -7.82], [-2.083, 8.16, -7.742], [-3.921, 4.676, -7.742], [-4.016, -2.415, -7.741], [-8.027, -2.317, -5.325], [-2.007, 8.11, -5.325], [-6.02, 1.158, -5.325], [-8.027, 4.634, -5.325], [-2.007, 1.158, -5.325], [-4.013, 4.634, -5.325], [-4.013, -2.317, -5.325], [-6.02, -1.158, -4.506], [-8.027, 2.317, -4.506], [-4.013, 2.317, -4.506], [-6.02, 5.793, -4.506], [-8.027, -4.634, -4.506], [-2.007, 5.793, -4.506], [-2.007, -1.158, -4.506], [-6.02, -1.158, -2.048], [-8.027, 2.317, -2.048], [-4.013, 2.317, -2.048], [-6.02, 5.793, -2.048], [-8.027, -4.634, -2.048], [-2.007, 5.793, -2.048], [-2.007, -1.158, -2.048], [-4.013, 0.0, -1.229], [-6.02, 3.476, -1.229], [-2.007, 3.476, -1.229], [-4.013, 6.951, -1.229], [-6.02, -3.476, -1.229], [-8.027, 0.0, -1.229], [-2.007, 10.427, -1.229], [-4.013, 0.0, 1.229], [-6.02, 3.476, 1.229], [-2.007, 3.476, 1.229], [-4.013, 6.951, 1.229], [-6.02, -3.476, 1.229], [-8.027, 0.0, 1.229], [0.0, 0.0, 1.229], [-2.007, 1.158, 2.048], [-4.013, 4.634, 2.048], [-8.027, -2.317, 2.048], [-2.007, 8.11, 2.048], [-4.013, -2.317, 2.048], [-6.02, 1.158, 2.048], [-8.027, 4.634, 2.048], [-2.007, 1.158, 4.506], [-4.013, 4.634, 4.506], [-8.027, -2.317, 4.506], [-2.007, 8.11, 4.506], [-4.013, -2.317, 4.506], [-6.02, 1.158, 4.506], [-8.027, 4.634, 4.506], [-8.027, -4.634, 5.325], [-2.007, 5.793, 5.325], [-6.02, -1.158, 5.325], [-8.027, 2.317, 5.325], [-2.007, -1.158, 5.325], [-4.013, 2.317, 5.325], [-6.02, 5.793, 5.325], [-5.943, 5.74, 7.742], [-2.005, 5.89, 7.742], [-2.097, -1.201, 7.741], [-6.087, -1.203, 7.82], [-3.947, 2.283, 7.82], [-8.036, 2.39, 7.819], [-4.017, 6.952, 8.612], [-5.91, 3.482, 8.683], [-4.068, -0.104, 8.685], [-8.094, 0.092, 8.688], [-5.897, -3.571, 8.637], [-1.995, 3.634, 8.642], [-2.156, 10.361, 8.637], [-8.032, -4.635, 7.888], [-7.128, -1.8, 11.092], [-8.799, 0.61, 11.079], [-4.018, 6.96, 11.075], [-2.897, 1.697, 11.098], [-5.161, 3.845, 11.083], [-4.137, -0.934, 11.084], [-8.057, 3.584, 11.101], [-6.028, 1.163, 11.098], [-5.345, -4.013, 11.077], [-1.882, 4.356, 11.082], [-0.827, -0.306, 11.077], [-8.035, -4.63, 11.22], [-3.709, -2.869, 13.11], [-3.691, 5.201, 13.111], [-2.662, 8.134, 13.115], [-6.722, 4.648, 13.224], [-8.693, -1.167, 13.227], [-2.668, 0.03, 13.232], [-4.69, 2.316, 13.243], [-5.703, -0.561, 13.243], [-7.689, 1.754, 13.25], [-6.715, -3.462, 13.315], [-1.676, 2.89, 13.319], [-7.689, -6.349, 13.321], [-5.346, 5.821, 14.409], [-2.374, 6.384, 14.411], [-2.341, -1.752, 14.413], [-5.336, -2.303, 14.49], [-3.369, 3.504, 14.492], [-6.36, 2.914, 14.496], [-9.38, 2.303, 14.495], [-4.35, 0.585, 14.497], [-7.372, 0.006, 14.497], [-8.376, -2.875, 14.552], [-6.35, -5.203, 14.552], [-1.352, 1.157, 14.557], [-4.023, 6.96, 15.689], [-5.027, 4.094, 15.736], [-3.998, -1.164, 15.737], [-4.985, -4.033, 15.751], [-9.066, 0.573, 15.738], [-2.047, 4.674, 15.754], [-1.023, -0.611, 15.757], [-8.026, 3.472, 15.783], [-3.037, 1.75, 15.785], [-7.024, -1.713, 15.783], [-6.029, 1.169, 15.771], [-8.035, -4.622, 15.82], [-7.719, 1.723, 18.016], [-6.666, -3.458, 18.021], [-7.709, -6.399, 18.019], [-2.702, 8.087, 18.011], [-3.71, 5.241, 18.012], [-8.722, -1.144, 18.017], [-1.71, 2.929, 18.02], [-2.692, -0.011, 18.015], [-3.667, -2.892, 18.012], [-6.689, 4.649, 18.018], [-4.713, 2.348, 18.016], [-5.676, -0.571, 18.016], [-9.042, 0.585, 20.273], [-8.035, -4.625, 20.252], [-1.014, -0.576, 20.263], [-4.026, 6.956, 20.278], [-5.031, 4.067, 20.278], [-2.021, 4.646, 20.27], [-3.024, 1.749, 20.256], [-4.024, -1.152, 20.269], [-5.024, -4.048, 20.274], [-8.036, 3.482, 20.265], [-6.034, 1.17, 20.265], [-7.034, -1.728, 20.262], [-9.372, 2.325, 21.525], [-8.369, -2.89, 21.519], [-1.346, 1.167, 21.51], [-2.35, -1.73, 21.526], [-5.361, 5.799, 21.541], [-2.351, 6.378, 21.533], [-3.354, 3.483, 21.526], [-4.357, 0.588, 21.518], [-5.362, -2.31, 21.526], [-6.364, -5.206, 21.526], [-6.365, 2.904, 21.533], [-7.367, 0.008, 21.526], [-7.704, 1.744, 22.795], [-6.702, -3.467, 22.791], [-7.707, -6.364, 22.782], [-2.687, 8.12, 22.788], [-3.686, 5.218, 22.8], [-8.704, -1.154, 22.792], [-1.68, 2.9, 22.779], [-2.684, 0.011, 22.778], [-3.69, -2.884, 22.793], [-6.702, 4.641, 22.805], [-4.689, 2.321, 22.787], [-5.694, -0.57, 22.783], [-9.067, 0.582, 25.042], [-8.055, -4.638, 25.04], [-1.044, -0.572, 25.046], [-4.026, 6.972, 25.041], [-5.007, 4.033, 25.038], [-2.003, 4.612, 25.041], [-3.007, 1.72, 25.045], [-4.015, -1.126, 25.045], [-5.029, -4.016, 25.037], [-8.079, 3.47, 25.038], [-6.022, 1.154, 25.041], [-7.025, -1.713, 25.04]]}, "structure_relaxed_in_r2scan": {"lattice_angstrom": [[-2.007, 10.427, 0.0], [-8.027, -6.951, 0.0], [-0.692, 3.475, 42.912]], "species": ["Ta", "Ta", "Ta", "Ta", "Ta", "Ta", "Ta", "Ta", "Ta", "Ta", "Ta", "Ta", "C", "C", "C", "C", "C", "C", "C", "C", "C", "C", "C", "C", "Ta", "Ta", "Ta", "Ta", "Ta", "Ta", "Ta", "Ta", "Ta", "Ta", "Ta", "Ta", "Ge", "Ge", "Ge", "Ge", "Ge", "Ge", "Ge", "Ge", "Ge", "Ge", "Ge", "Ge", "Ge", "Ge", "Ge", "Ge", "Ge", "Ge", "Ge", "Ge", "Ge", "Ge", "Ge", "Ge", "Ge", "Ge", "Ge", "Ge", "Ge", "Ge", "Ge", "Ge", "Ge", "Ge", "Ge", "Ge", "Ge", "Ge", "Ge", "Ge", "Ge", "Ge", "Ge", "Ge", "Ge", "Ge", "Ge", "Ge", "Ge", "Ge", "Ge", "Ge", "Ge", "Ge", "Ge", "Ge", "Ge", "Ge", "Ge", "Ge", "Ge", "Ge", "Ge", "Ge", "Ge", "Ge", "Ge", "Ge", "Ge", "Ge", "Ge", "Ge", "Ge", "Ge", "Ge", "Ge", "Ge", "Ge", "Ge", "Ge", "Ge", "Ge", "Ge", "Ge", "Ge", "Ge", "Ge", "Ge", "Ge", "Ge", "Ge", "Ge", "Ge", "Ge", "Ge", "Ge", "Ge", "Ge", "Ge", "Ge", "Ge", "Ge", "Ge", "Ge", "Ge", "Ge", "Ge", "Ge", "Ta", "Ta", "Ta", "Ta", "Ta", "Ta", "Ta", "Ta", "Ta", "Ta", "Ta", "Ta", "C", "C", "C", "C", "C", "C", "C", "C", "C", "C", "C", "C", "Ta", "Ta", "Ta", "Ta", "Ta", "Ta", "Ta", "Ta", "Ta", "Ta", "Ta", "Ta", "Al", "Al", "Al", "Al", "Al", "Al", "Al", "Al", "Al", "Al", "Al", "Al", "Ta", "Ta", "Ta", "Ta", "Ta", "Ta", "Ta", "Ta", "Ta", "Ta", "Ta", "Ta", "C", "C", "C", "C", "C", "C", "C", "C", "C", "C", "C", "C", "Ta", "Ta", "Ta", "Ta", "Ta", "Ta", "Ta", "Ta", "Ta", "Ta", "Ta", "Ta", "Al", "Al", "Al", "Al", "Al", "Al", "Al", "Al", "Al", "Al", "Al", "Al"], "cartesian_positions_angstrom": [[-6.007, 1.165, -15.768], [-2.983, 1.748, -15.739], [-8.013, -4.628, -15.722], [-7.014, -1.746, -15.737], [-8.022, 3.491, -15.737], [-9.042, 0.576, -15.718], [-4.996, 4.09, -15.72], [-3.98, -1.17, -15.72], [-2.006, 4.648, -15.702], [-0.989, -0.59, -15.704], [-4.989, -4.04, -15.704], [-3.998, 6.958, -15.667], [-4.664, 2.331, -14.515], [-5.67, -0.581, -14.513], [-7.688, 1.745, -14.513], [-1.664, 2.901, -14.459], [-7.678, -6.372, -14.459], [-8.698, -1.159, -14.46], [-6.672, -3.467, -14.458], [-6.672, 4.659, -14.464], [-2.647, -0.004, -14.464], [-2.666, 8.106, -14.404], [-3.673, 5.227, -14.406], [-3.653, -2.888, -14.404], [-7.34, 0.008, -13.282], [-6.342, 2.898, -13.287], [-4.338, 0.589, -13.285], [-1.324, 1.168, -13.205], [-8.346, -2.894, -13.205], [-6.343, -5.21, -13.206], [-9.334, 2.317, -13.188], [-3.344, 3.47, -13.191], [-5.342, -2.292, -13.19], [-2.322, 6.364, -13.107], [-5.351, 5.798, -13.112], [-2.32, -1.717, -13.11], [-6.003, 1.176, -11.149], [-8.788, 0.538, -11.091], [-5.16, 3.877, -11.092], [-4.078, -0.926, -11.093], [-8.011, -4.632, -11.03], [-6.97, -1.654, -11.056], [-3.09, 1.748, -11.056], [-5.19, -4.036, -11.077], [-0.877, -0.419, -11.076], [-4.006, 6.965, -11.061], [-1.918, 4.472, -11.076], [-7.974, 3.392, -11.052], [-6.018, 1.159, -7.921], [-8.11, 0.045, -8.668], [-5.943, 3.534, -8.671], [-4.01, -0.097, -8.667], [-0.053, -0.005, -8.673], [-1.98, 3.527, -8.678], [-5.993, -3.525, -8.68], [-4.013, 6.959, -8.584], [-8.004, -2.296, -7.808], [-8.022, 4.605, -7.805], [-2.03, 1.166, -7.809], [-2.035, 8.137, -7.755], [-3.972, 4.652, -7.76], [-4.024, -2.362, -7.756], [-8.027, -2.317, -5.325], [-2.007, 8.11, -5.325], [-6.02, 1.158, -5.325], [-8.027, 4.634, -5.325], [-2.007, 1.158, -5.325], [-4.013, 4.634, -5.325], [-4.013, -2.317, -5.325], [-6.02, -1.158, -4.506], [-8.027, 2.317, -4.506], [-4.013, 2.317, -4.506], [-6.02, 5.793, -4.506], [-8.027, -4.634, -4.506], [-2.007, 5.793, -4.506], [-2.007, -1.158, -4.506], [-6.02, -1.158, -2.048], [-8.027, 2.317, -2.048], [-4.013, 2.317, -2.048], [-6.02, 5.793, -2.048], [-8.027, -4.634, -2.048], [-2.007, 5.793, -2.048], [-2.007, -1.158, -2.048], [-4.013, 0.0, -1.229], [-6.02, 3.476, -1.229], [-2.007, 3.476, -1.229], [-4.013, 6.951, -1.229], [-6.02, -3.476, -1.229], [-8.027, 0.0, -1.229], [-2.007, 10.427, -1.229], [-4.013, 0.0, 1.229], [-6.02, 3.476, 1.229], [-2.007, 3.476, 1.229], [-4.013, 6.951, 1.229], [-6.02, -3.476, 1.229], [-8.027, 0.0, 1.229], [0.0, 0.0, 1.229], [-2.007, 1.158, 2.048], [-4.013, 4.634, 2.048], [-8.027, -2.317, 2.048], [-2.007, 8.11, 2.048], [-4.013, -2.317, 2.048], [-6.02, 1.158, 2.048], [-8.027, 4.634, 2.048], [-2.007, 1.158, 4.506], [-4.013, 4.634, 4.506], [-8.027, -2.317, 4.506], [-2.007, 8.11, 4.506], [-4.013, -2.317, 4.506], [-6.02, 1.158, 4.506], [-8.027, 4.634, 4.506], [-8.027, -4.634, 5.325], [-2.007, 5.793, 5.325], [-6.02, -1.158, 5.325], [-8.027, 2.317, 5.325], [-2.007, -1.158, 5.325], [-4.013, 2.317, 5.325], [-6.02, 5.793, 5.325], [-5.99, 5.767, 7.759], [-1.996, 5.841, 7.759], [-2.05, -1.172, 7.762], [-6.046, -1.178, 7.814], [-3.987, 2.312, 7.814], [-8.033, 2.351, 7.809], [-4.012, 6.949, 8.589], [-5.966, 3.482, 8.679], [-4.042, -0.049, 8.683], [-8.055, 0.055, 8.683], [-5.935, -3.519, 8.671], [-2.008, 3.576, 8.674], [-2.084, 10.374, 8.677], [-8.028, -4.632, 7.923], [-7.065, -1.806, 11.067], [-8.85, 0.567, 11.084], [-4.013, 6.948, 11.069], [-2.929, 1.742, 11.066], [-5.142, 3.901, 11.084], [-4.098, -0.993, 11.084], [-8.08, 3.564, 11.06], [-6.027, 1.165, 11.041], [-5.263, -4.004, 11.097], [-1.946, 4.414, 11.101], [-0.858, -0.39, 11.099], [-8.039, -4.637, 11.158], [-3.693, -2.879, 13.116], [-3.694, 5.204, 13.121], [-2.67, 8.116, 13.122], [-6.715, 4.645, 13.196], [-8.698, -1.172, 13.201], [-2.671, 0.018, 13.2], [-4.692, 2.319, 13.217], [-5.694, -0.57, 13.218], [-7.698, 1.745, 13.216], [-6.702, -3.472, 13.293], [-1.677, 2.899, 13.294], [-7.7, -6.363, 13.296], [-5.357, 5.807, 14.415], [-2.362, 6.374, 14.414], [-2.343, -1.741, 14.415], [-5.344, -2.306, 14.472], [-3.368, 3.492, 14.475], [-6.365, 2.908, 14.47], [-9.376, 2.303, 14.474], [-4.351, 0.586, 14.471], [-7.37, 0.002, 14.47], [-8.372, -2.884, 14.524], [-6.355, -5.21, 14.523], [-1.352, 1.156, 14.525], [-4.025, 6.956, 15.678], [-5.028, 4.078, 15.716], [-4.009, -1.162, 15.714], [-5.001, -4.04, 15.729], [-9.054, 0.576, 15.715], [-2.036, 4.658, 15.732], [-1.02, -0.603, 15.731], [-8.028, 3.472, 15.749], [-3.033, 1.739, 15.751], [-7.029, -1.719, 15.749], [-6.03, 1.164, 15.735], [-8.036, -4.629, 15.78], [-7.711, 1.726, 17.971], [-6.678, -3.462, 17.978], [-7.706, -6.388, 17.977], [-2.694, 8.091, 17.966], [-3.702, 5.236, 17.967], [-8.713, -1.15, 17.972], [-1.697, 2.917, 17.978], [-2.686, -0.004, 17.972], [-3.668, -2.889, 17.966], [-6.695, 4.646, 17.972], [-4.706, 2.338, 17.972], [-5.678, -0.569, 17.971], [-9.044, 0.586, 20.206], [-8.038, -4.627, 20.196], [-1.016, -0.576, 20.201], [-4.027, 6.957, 20.212], [-5.032, 4.064, 20.207], [-2.023, 4.643, 20.204], [-3.026, 1.745, 20.199], [-4.027, -1.154, 20.204], [-5.027, -4.048, 20.207], [-8.038, 3.482, 20.203], [-6.035, 1.166, 20.205], [-7.036, -1.73, 20.203], [-9.373, 2.323, 21.464], [-8.372, -2.892, 21.46], [-1.348, 1.164, 21.456], [-2.351, -1.732, 21.465], [-5.36, 5.798, 21.473], [-2.351, 6.378, 21.469], [-3.354, 3.481, 21.464], [-4.357, 0.585, 21.46], [-5.362, -2.312, 21.465], [-6.364, -5.208, 21.464], [-6.363, 2.903, 21.468], [-7.368, 0.006, 21.464], [-7.699, 1.742, 22.726], [-6.698, -3.471, 22.726], [-7.702, -6.368, 22.722], [-2.682, 8.116, 22.725], [-3.683, 5.217, 22.73], [-8.7, -1.155, 22.724], [-1.677, 2.898, 22.722], [-2.681, 0.005, 22.718], [-3.686, -2.888, 22.728], [-6.697, 4.638, 22.732], [-4.685, 2.319, 22.724], [-5.691, -0.575, 22.724], [-9.058, 0.58, 24.956], [-8.041, -4.636, 24.955], [-1.034, -0.576, 24.962], [-4.024, 6.966, 24.955], [-5.012, 4.045, 24.95], [-2.004, 4.624, 24.956], [-3.008, 1.726, 24.961], [-4.016, -1.129, 24.961], [-5.024, -4.029, 24.95], [-8.058, 3.472, 24.95], [-6.023, 1.161, 24.955], [-7.026, -1.716, 24.956]]}}, {"contact_face": "(0001)", "contact_strains_percent": [-1.4, -1.4], "area_angstrom2": 55.8, "formula": "C28Al21Ge61Ta57", "electron_barrier_eV": 0.39, "hole_barrier_eV": 0.26, "interface_energy_J_per_m2": 0.8, "rough_electron_barriers_at_the_semiconductors_upper_and_lower_faces_from_the_field_in_its_middle_eV": [0.2, 0.58], "depth_of_the_deepest_atom_whose_bonding_differs_from_the_bulks_angstrom": 4.0, "k_mesh": [4, 4, 1], "largest_force_eV_per_angstrom": 0.103, "relaxation_settled": true, "thickest_mixed_layer_angstrom": 0.4, "contact_atoms": 106, "contact_atoms_over_3.6_angstrom_from_the_semiconductors": 91, "structure_from_the_learned_potential": {"lattice_angstrom": [[8.027, 0.0, 0.0], [-4.013, 6.951, 0.0], [3.163, 0.141, 50.148]], "species": ["Ta", "Ta", "Ta", "Ta", "Ta", "Ta", "Ta", "C", "C", "C", "C", "C", "C", "C", "Ta", "Ta", "Ta", "Ta", "Ta", "Ta", "Ta", "Ge", "Ge", "Ge", "Ge", "Ge", "Ge", "Ge", "Ge", "Ge", "Ge", "Ge", "Ge", "Ge", "Ge", "Ge", "Ge", "Ge", "Ge", "Ge", "Ge", "Ge", "Ge", "Ge", "Ge", "Ge", "Ge", "Ge", "Ge", "Ge", "Ge", "Ge", "Ge", "Ge", "Ge", "Ge", "Ge", "Ge", "Ge", "Ge", "Ge", "Ge", "Ge", "Ge", "Ge", "Ge", "Ge", "Ge", "Ge", "Ge", "Ge", "Ge", "Ge", "Ge", "Ge", "Ge", "Ta", "Ge", "Ge", "Ge", "Ge", "Ge", "Ge", "Ta", "Ta", "Ta", "Ta", "Ta", "Ta", "Ta", "C", "C", "C", "C", "C", "C", "C", "Ta", "Ta", "Ta", "Ta", "Ta", "Ta", "Ta", "Al", "Al", "Al", "Al", "Al", "Al", "Al", "Ta", "Ta", "Ta", "Ta", "Ta", "Ta", "Ta", "C", "C", "C", "C", "C", "C", "C", "Ta", "Ta", "Ta", "Ta", "Ta", "Ta", "Ta", "Al", "Al", "Al", "Al", "Al", "Al", "Al", "Ta", "Ta", "Ta", "Ta", "Ta", "Ta", "Ta", "C", "C", "C", "C", "C", "C", "C", "Ta", "Ta", "Ta", "Ta", "Ta", "Ta", "Ta", "Al", "Al", "Al", "Al", "Al", "Al", "Al"], "cartesian_positions_angstrom": [[3.41, 1.674, -15.777], [1.696, 6.639, -15.776], [-1.172, 5.642, -15.777], [3.986, 4.652, -15.777], [1.113, 3.645, -15.757], [6.296, 2.665, -15.758], [0.537, 0.694, -15.758], [5.147, 1.34, -14.494], [2.264, 0.358, -14.494], [0.544, 5.304, -14.492], [2.838, 3.313, -14.487], [3.405, 6.318, -14.488], [-2.303, 4.323, -14.488], [-0.024, 2.333, -14.439], [3.988, 0.016, -13.243], [4.57, 3.001, -13.246], [2.273, 4.972, -13.242], [-2.902, 5.977, -13.247], [1.707, 1.991, -13.158], [6.839, 1.008, -13.156], [-0.593, 4.005, -13.16], [4.005, 4.645, -11.107], [6.187, 2.802, -11.065], [0.489, 0.52, -11.066], [1.294, 3.68, -11.06], [-1.201, 5.765, -11.04], [1.601, 6.547, -11.042], [3.546, 1.631, -11.038], [4.034, -0.009, -8.842], [4.012, 4.636, -7.922], [0.079, 0.086, -8.613], [1.901, 3.493, -8.614], [-1.971, 3.373, -8.61], [6.023, 1.098, -7.756], [2.077, 1.179, -7.763], [-0.048, 4.667, -7.759], [2.007, 1.158, -5.325], [0.0, 4.634, -5.325], [6.02, 1.158, -5.325], [4.013, 4.634, -5.325], [4.013, 2.317, -4.506], [2.007, 5.793, -4.506], [0.0, 2.317, -4.506], [-2.007, 5.793, -4.506], [4.013, 2.317, -2.048], [2.007, 5.793, -2.048], [0.0, 2.317, -2.048], [-2.007, 5.793, -2.048], [-2.007, 3.476, -1.229], [-4.013, 6.951, -1.229], [2.007, 3.476, -1.229], [0.0, 6.951, -1.229], [6.02, 3.476, 1.229], [4.013, 6.951, 1.229], [2.007, 3.476, 1.229], [0.0, 6.951, 1.229], [0.0, 4.634, 2.048], [2.007, 1.158, 2.048], [4.013, 4.634, 2.048], [6.02, 1.158, 2.048], [0.0, 4.634, 4.506], [2.007, 1.158, 4.506], [4.013, 4.634, 4.506], [6.02, 1.158, 4.506], [2.007, 5.793, 5.325], [4.013, 2.317, 5.325], [-2.007, 5.793, 5.325], [0.0, 2.317, 5.325], [4.062, 2.417, 7.773], [-1.954, 5.687, 7.774], [-0.122, 2.312, 7.774], [1.999, 5.791, 7.838], [3.956, 0.112, 8.61], [-3.898, 6.933, 8.61], [1.925, 3.374, 8.616], [-2.014, 3.47, 9.011], [2.002, 5.788, 10.586], [4.223, 4.164, 10.939], [-0.516, 4.678, 10.94], [6.307, 1.57, 10.942], [3.853, 0.746, 10.998], [-3.295, 6.703, 10.999], [1.422, 2.967, 11.001], [1.996, 1.157, 12.974], [-2.53, 5.124, 13.076], [-0.33, 3.095, 13.076], [4.84, 2.205, 13.077], [7.158, 0.142, 13.108], [2.553, 4.148, 13.109], [0.298, 6.132, 13.11], [0.289, 1.469, 14.351], [3.122, 2.479, 14.351], [-1.432, 6.472, 14.351], [3.736, 5.451, 14.37], [5.436, 0.514, 14.369], [0.835, 4.454, 14.37], [-2.016, 3.473, 14.38], [-3.147, 6.788, 15.636], [1.418, 2.796, 15.636], [3.705, 0.839, 15.636], [6.582, 1.815, 15.646], [4.288, 3.809, 15.647], [-0.866, 4.799, 15.647], [1.997, 5.792, 15.656], [4.86, 2.146, 17.916], [-0.3, 3.138, 17.917], [-2.592, 5.125, 17.917], [7.16, 0.161, 17.916], [2.564, 4.126, 17.916], [0.27, 6.123, 17.916], [1.993, 1.152, 17.919], [4.287, 3.802, 20.186], [-0.873, 4.796, 20.186], [-3.166, 6.781, 20.186], [6.58, 1.816, 20.186], [1.994, 5.789, 20.184], [3.714, 0.824, 20.186], [1.42, 2.81, 20.186], [-2.018, 3.471, 21.462], [0.849, 4.464, 21.461], [-1.444, 6.45, 21.462], [0.275, 1.484, 21.462], [3.715, 5.457, 21.461], [5.436, 0.491, 21.461], [3.142, 2.478, 21.462], [4.861, 2.146, 22.74], [-0.299, 3.14, 22.74], [-2.592, 5.126, 22.74], [7.154, 0.16, 22.74], [2.568, 4.133, 22.74], [0.275, 6.119, 22.74], [1.994, 1.153, 22.74], [4.285, 3.798, 25.012], [-0.875, 4.791, 25.012], [-3.169, 6.777, 25.012], [6.578, 1.812, 25.012], [1.991, 5.784, 25.012], [3.711, 0.819, 25.012], [1.418, 2.805, 25.012], [4.858, 2.147, 27.282], [-0.302, 3.14, 27.283], [-2.595, 5.126, 27.282], [7.151, 0.161, 27.283], [2.565, 4.134, 27.282], [0.271, 6.119, 27.283], [1.991, 1.154, 27.282], [-2.02, 3.469, 28.557], [0.846, 4.462, 28.557], [-1.447, 6.448, 28.557], [0.273, 1.483, 28.558], [3.713, 5.455, 28.558], [5.433, 0.49, 28.558], [3.14, 2.476, 28.556], [4.286, 3.801, 29.835], [-0.874, 4.794, 29.838], [-3.167, 6.78, 29.837], [6.58, 1.816, 29.837], [1.992, 5.787, 29.837], [3.712, 0.822, 29.836], [1.42, 2.809, 29.836], [4.852, 2.143, 32.106], [-0.294, 3.135, 32.108], [-2.602, 5.113, 32.108], [7.15, 0.156, 32.103], [2.566, 4.124, 32.106], [0.266, 6.122, 32.108], [1.992, 1.152, 32.106]]}, "structure_relaxed_in_r2scan": {"lattice_angstrom": [[8.027, 0.0, 0.0], [-4.013, 6.951, 0.0], [3.152, 0.166, 50.029]], "species": ["Ta", "Ta", "Ta", "Ta", "Ta", "Ta", "Ta", "C", "C", "C", "C", "C", "C", "C", "Ta", "Ta", "Ta", "Ta", "Ta", "Ta", "Ta", "Ge", "Ge", "Ge", "Ge", "Ge", "Ge", "Ge", "Ge", "Ge", "Ge", "Ge", "Ge", "Ge", "Ge", "Ge", "Ge", "Ge", "Ge", "Ge", "Ge", "Ge", "Ge", "Ge", "Ge", "Ge", "Ge", "Ge", "Ge", "Ge", "Ge", "Ge", "Ge", "Ge", "Ge", "Ge", "Ge", "Ge", "Ge", "Ge", "Ge", "Ge", "Ge", "Ge", "Ge", "Ge", "Ge", "Ge", "Ge", "Ge", "Ge", "Ge", "Ge", "Ge", "Ge", "Ge", "Ta", "Ge", "Ge", "Ge", "Ge", "Ge", "Ge", "Ta", "Ta", "Ta", "Ta", "Ta", "Ta", "Ta", "C", "C", "C", "C", "C", "C", "C", "Ta", "Ta", "Ta", "Ta", "Ta", "Ta", "Ta", "Al", "Al", "Al", "Al", "Al", "Al", "Al", "Ta", "Ta", "Ta", "Ta", "Ta", "Ta", "Ta", "C", "C", "C", "C", "C", "C", "C", "Ta", "Ta", "Ta", "Ta", "Ta", "Ta", "Ta", "Al", "Al", "Al", "Al", "Al", "Al", "Al", "Ta", "Ta", "Ta", "Ta", "Ta", "Ta", "Ta", "C", "C", "C", "C", "C", "C", "C", "Ta", "Ta", "Ta", "Ta", "Ta", "Ta", "Ta", "Al", "Al", "Al", "Al", "Al", "Al", "Al"], "cartesian_positions_angstrom": [[3.43, 1.644, -15.801], [1.714, 6.606, -15.806], [-1.152, 5.606, -15.799], [4.011, 4.616, -15.798], [1.141, 3.612, -15.789], [6.311, 2.631, -15.788], [0.562, 0.649, -15.79], [5.153, 1.322, -14.538], [2.276, 0.334, -14.536], [0.556, 5.288, -14.54], [2.854, 3.295, -14.518], [3.416, 6.296, -14.525], [-2.298, 4.304, -14.523], [-0.013, 2.315, -14.489], [4.0, 0.01, -13.29], [4.588, 2.99, -13.262], [2.269, 4.964, -13.285], [-2.9, 5.984, -13.267], [1.709, 1.98, -13.206], [6.845, 1.011, -13.213], [-0.584, 3.997, -13.216], [4.016, 4.648, -11.108], [6.299, 2.797, -11.099], [0.426, 0.559, -11.094], [1.371, 3.591, -11.106], [-1.154, 5.722, -11.09], [1.636, 6.511, -11.087], [3.585, 1.577, -11.094], [4.002, 0.033, -8.772], [4.029, 4.65, -7.914], [0.064, 0.086, -8.62], [1.926, 3.521, -8.625], [-1.966, 3.406, -8.64], [6.006, 1.13, -7.77], [2.047, 1.206, -7.76], [-0.04, 4.693, -7.776], [2.007, 1.158, -5.325], [0.0, 4.634, -5.325], [6.02, 1.158, -5.325], [4.013, 4.634, -5.325], [4.013, 2.317, -4.506], [2.007, 5.793, -4.506], [0.0, 2.317, -4.506], [-2.007, 5.793, -4.506], [4.013, 2.317, -2.048], [2.007, 5.793, -2.048], [0.0, 2.317, -2.048], [-2.007, 5.793, -2.048], [-2.007, 3.476, -1.229], [-4.013, 6.951, -1.229], [2.007, 3.476, -1.229], [0.0, 6.951, -1.229], [6.02, 3.476, 1.229], [4.013, 6.951, 1.229], [2.007, 3.476, 1.229], [0.0, 6.951, 1.229], [0.0, 4.634, 2.048], [2.007, 1.158, 2.048], [4.013, 4.634, 2.048], [6.02, 1.158, 2.048], [0.0, 4.634, 4.506], [2.007, 1.158, 4.506], [4.013, 4.634, 4.506], [6.02, 1.158, 4.506], [2.007, 5.793, 5.325], [4.013, 2.317, 5.325], [-2.007, 5.793, 5.325], [0.0, 2.317, 5.325], [4.119, 2.373, 7.766], [-1.989, 5.696, 7.777], [-0.08, 2.358, 7.775], [2.017, 5.792, 7.85], [3.944, 0.076, 8.611], [-3.912, 6.981, 8.615], [2.001, 3.375, 8.604], [-1.998, 3.483, 8.908], [2.063, 5.757, 10.626], [4.248, 4.1, 10.994], [-0.494, 4.714, 10.973], [6.358, 1.582, 10.971], [3.889, 0.691, 11.036], [-3.354, 6.683, 11.058], [1.459, 2.986, 11.049], [1.978, 1.169, 13.032], [-2.574, 5.131, 13.156], [-0.352, 3.102, 13.121], [4.823, 2.189, 13.111], [7.124, 0.141, 13.192], [2.519, 4.158, 13.188], [0.279, 6.135, 13.21], [0.277, 1.467, 14.399], [3.117, 2.477, 14.403], [-1.456, 6.464, 14.407], [3.719, 5.457, 14.428], [5.413, 0.504, 14.431], [0.824, 4.448, 14.424], [-2.04, 3.471, 14.419], [-3.158, 6.774, 15.681], [1.405, 2.786, 15.679], [3.7, 0.824, 15.681], [6.576, 1.816, 15.67], [4.278, 3.785, 15.689], [-0.883, 4.791, 15.692], [1.998, 5.777, 15.706], [4.846, 2.141, 17.938], [-0.32, 3.136, 17.937], [-2.608, 5.124, 17.94], [7.144, 0.167, 17.938], [2.559, 4.12, 17.938], [0.257, 6.115, 17.936], [1.977, 1.15, 17.936], [4.29, 3.792, 20.179], [-0.871, 4.786, 20.179], [-3.165, 6.771, 20.178], [6.582, 1.807, 20.181], [1.996, 5.778, 20.179], [3.714, 0.814, 20.177], [1.421, 2.798, 20.176], [-2.03, 3.468, 21.454], [0.838, 4.461, 21.451], [-1.456, 6.447, 21.452], [0.264, 1.482, 21.453], [3.704, 5.453, 21.453], [5.423, 0.488, 21.453], [3.13, 2.474, 21.453], [4.838, 2.15, 22.726], [-0.322, 3.143, 22.726], [-2.616, 5.129, 22.727], [7.132, 0.164, 22.727], [2.544, 4.137, 22.726], [0.251, 6.123, 22.725], [1.971, 1.157, 22.726], [4.282, 3.801, 24.974], [-0.878, 4.794, 24.974], [-3.172, 6.78, 24.974], [6.576, 1.815, 24.974], [1.989, 5.788, 24.974], [3.71, 0.822, 24.974], [1.417, 2.808, 24.974], [4.842, 2.15, 27.224], [-0.32, 3.143, 27.223], [-2.613, 5.13, 27.224], [7.134, 0.165, 27.224], [2.547, 4.137, 27.224], [0.254, 6.122, 27.224], [1.973, 1.157, 27.222], [-2.027, 3.468, 28.498], [0.839, 4.463, 28.498], [-1.455, 6.448, 28.498], [0.266, 1.482, 28.499], [3.706, 5.455, 28.499], [5.427, 0.489, 28.499], [3.133, 2.476, 28.497], [4.291, 3.793, 29.769], [-0.868, 4.787, 29.77], [-3.161, 6.773, 29.773], [6.585, 1.808, 29.773], [1.998, 5.78, 29.773], [3.718, 0.814, 29.769], [1.425, 2.802, 29.768], [4.851, 2.142, 31.998], [-0.297, 3.141, 31.999], [-2.601, 5.118, 31.999], [7.146, 0.16, 31.998], [2.566, 4.126, 32.0], [0.26, 6.121, 32.0], [1.986, 1.16, 31.996]]}}], "notes_on_the_results": {"notes": ["at electron barriers under 0.28 eV the Fermi level is inside r²SCAN's own conduction band, whose electrons may hold the barrier up", "the search could add or remove atoms at the chemical potentials given, as if from a reservoir, and the interface energy includes what that gained; had the two crystals been their only source, with pure elements left over, the same cells would give 1.62 J/m², or less if those elements reacted in turn"]}, "run_times": ["structure search with the learned potential PET-MAD, 2 runs (167 to 240 atoms): 585 to 1,269 s each on 16 vCPUs (AMD EPYC).", "r²SCAN relaxation in our DFT code (240 atoms): 399 s on 60 vCPUs (AMD EPYC).", "r²SCAN single point in our DFT code (240 atoms): 909 s on 60 vCPUs (AMD EPYC).", "r²SCAN relaxation in our DFT code (167 atoms): 284 s on 16 vCPUs (AMD EPYC).", "r²SCAN single point in our DFT code (167 atoms): 137 s on 60 vCPUs (AMD EPYC)."]}